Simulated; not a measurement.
{"formula": "K6Ge2O7", "space_group": "P2_1/c", "property": "spontaneous polarisation and its reversal", "method": {"name": "the symmetry of the structure as r²SCAN relaxed it, within 0.03 Å", "program": "dft", "known_error": "A shallow polar well can be lost in this method, as that of SbSI, a real ferroelectric, was in our tests."}, "notes": ["The remaining notes are on the crystal's structure and ground state.", "The gap in r²SCAN is typically 20 to 30% too narrow, by our tests."], "structure": {"cell": {"a": 6.528, "b": 9.082, "c": 11.119, "beta": 124.14}, "sites": [["K", "4e", 0.0964, 0.2107, 0.2201], ["K", "4e", 0.2932, 0.5266, 0.0442], ["K", "4e", 0.4539, 0.1494, 0.0761], ["Ge", "4e", 0.1852, 0.6426, 0.6315], ["O", "2a", 0, 0, 0], ["O", "4e", 0.0098, 0.2037, 0.4353], ["O", "4e", 0.2511, 0.5872, 0.8], ["O", "4e", 0.4508, 0.6632, 0.6301]], "relaxed_in": "r²SCAN", "starting_structure": "a calculated one from the Materials Project"}, "values": {"spontaneous_polarisation_μC_per_cm2": 0}, "ground_state": {"method": "r²SCAN", "program": "dft", "energy_above_hull_meV_per_atom": 0, "magnetic_order": "none"}, "notes_on_the_results": {"notes": ["The polar starting structure relaxes into one that isn't polar, and so has nothing to reverse.", "The remaining notes are on the crystal's structure and ground state.", "The crystal's relaxation began in space group Pc with 30 atoms in the primitive cell, and ended within 0.03 Å of the higher symmetry of space group P2_1/c."]}}